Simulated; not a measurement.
{"formula": "KTlRuCl6", "space_group": "C2", "property": "orbital make-up of the electronic states", "method": {"name": "r²SCAN+rVV10, with Löwdin's projections of the states", "program": "our DFT code", "known_error": "In our tests on 61 crystals, our DFT code and VASP agreed within 0.05 eV on a centre and 1 point on a share nine times in ten, but another choice of orbitals often changes a share by 10 to 60% of itself, and typically moves a centre by 0.1 eV, or by 0.3 for an early metal's d and 0.7 for a metal's p."}, "notes": ["Our DFT code projects the states on free atoms' orbitals, made orthogonal by Löwdin's method, and our own script averages over energy, so counts and shares are approximate.", "A shell's centre is the mean energy of the middle 80% of its filled states, over all its element's atoms, and its marks are the means around their 10% and 90% points. Its count includes its share of the bonds, so a formally empty shell has one too.", "Energies are from the valence-band top, and states are counted down to −12 eV, or −17 for K 3p, Tl 6s, Tl 6p and Cl 3p. A shell may have gaps between its marks, so its centre is a mean and needn't be a level. Weight in a distant band can pull a mark far out, and the centre too.", "The shares of the highest filled and the lowest empty state are means over any states that are degenerate with them. Those within 0.3 eV can differ, since a flatter band nearby can outweigh that state.", "The rest of the states lies in shells that aren't named, such as most elements' outer s, or in no orbital, as between the atoms. Most metals' empty p shells aren't projected on, so their neighbours' counts and shares take in part of that weight.", "These states are calculated without spin–orbit coupling, which would split Tl 6p.", "The remaining notes are on the crystal's structure and ground state.", "Without a U, the gap in r²SCAN+rVV10 of a compound with moments on an open d shell can be several times too narrow.", "The magnetic orders were compared without spin–orbit coupling, which is strong on Ru, and can change which is lowest.", "r²SCAN+rVV10 can choose the wrong magnetic order, or give one to a crystal that really has none."], "caution": "The crystal's structure or ground state is in some doubt; see the notes after the results.", "values": {"filled_shells": {"K 3p": {"electrons_per_atom": 6.0, "centre_eV": -12.74, "lower_mark_eV": -12.8, "upper_mark_eV": -12.7}, "Tl 6s": {"electrons_per_atom": 1.9, "centre_eV": -3.78, "lower_mark_eV": -5.6, "upper_mark_eV": -1.0}, "Tl 6p": {"electrons_per_atom": 0.8, "centre_eV": null, "lower_mark_eV": null, "upper_mark_eV": -1.4}, "Ru 4d": {"electrons_per_atom": 6.3, "centre_eV": -3.36, "lower_mark_eV": -5.1, "upper_mark_eV": -0.4}, "Cl 3p": {"electrons_per_atom": 5.4, "centre_eV": -2.78, "lower_mark_eV": -4.9, "upper_mark_eV": -1.3}}, "shares_within_0.3_eV_of_the_valence_band_top_percent": {"Ru 4d": 61, "Cl 3p": 34, "Tl 6s": 2, "Tl 6p": 1, "the rest": 2}, "shares_within_0.3_eV_of_the_conduction_band_bottom_percent": {"Ru 4d": 66, "Cl 3p": 29, "Tl 6p": 2, "Tl 6s": 1, "the rest": 2}, "shares_of_the_highest_filled_state_percent": {"Ru 4d": 56, "Cl 3p": 37, "Tl 6s": 5, "the rest": 2}, "shares_of_the_lowest_empty_state_percent": {"Ru 4d": 67, "Cl 3p": 27, "Tl 6p": 4, "Tl 6s": 1, "the rest": 2}}, "structure": {"cell": {"a": 8.097, "b": 10.029, "c": 6.699, "beta": 101.46}, "sites": [["K", "2a", 0, 0, 0], ["Tl", "2b", 0, 0.312, 0.5], ["Ru", "2a", 0, 0.5667, 0], ["Cl", "4c", 0.1537, 0.5673, 0.7382], ["Cl", "4c", 0.1744, 0.7288, 0.1819], ["Cl", "4c", 0.1798, 0.4034, 0.1739]], "relaxed_in": "r²SCAN+rVV10", "starting_structure": "a calculated one from the Alexandria database"}, "ground_state": {"method": "r²SCAN+rVV10", "program": "our DFT code", "energy_above_hull_meV_per_atom": 100, "magnetic_order": "antiferromagnetic"}, "notes_on_the_results": {"notes": ["Part of Tl 6p lies far down, among the s bands, which pull its lower mark down to −15.3 eV, and can pull its centre too, which comes out at −5.85 eV, so neither is given as a value.", "The highest energy at which K 3p holds most of the states is −12.61 eV, and the next band begins 2.25 eV above that.", "The remaining notes are on the crystal's structure and ground state.", "The crystal's relaxation began in space group P312 with 9 atoms in the primitive cell, and didn't keep that symmetry."]}, "run_times": {"this_property": ["Our DFT code, r²SCAN+rVV10 single point with density of states (18 atoms, 4×4×4 k-mesh, 392-point k-mesh for the density of states, spin-polarised): 3.4 min on 16 vCPUs (Intel Xeon)."]}}